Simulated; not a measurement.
{"formula": "BiSc3S6", "space_group": "P2_1/m", "property": "spin–orbit splittings at the band edges", "method": {"name": "r²SCAN with spin–orbit coupling", "program": "dft", "known_error": "In our tests on 11 semiconductors with no atom heavier than tellurium, r²SCAN's split-off energies were typically 5% under the measured ones (in Carrier and Wei, arXiv:cond-mat/0403409), while its gaps are usually too narrow, and its spin splittings have had only one test against measurement (Sakano et al., arXiv:1205.3005)."}, "notes": ["The bands, and so the gap, were made self-consistent with spin–orbit coupling, with no atom moved.", "The crystal has an inversion, which with time reversal keeps every level twofold, so no band's spins are split.", "Coordinates of k are in the reciprocal axes of the conventional cell.", "The remaining notes are on the crystal's structure and ground state.", "Without spin–orbit coupling, the gap in r²SCAN of a compound of Pb, Bi or Po can be far wider than the real one, as it is in PbTe and Bi₂Te₃.", "With spin–orbit coupling a gap in r²SCAN is usually too narrow, so it needn't be nearer the real one than the gap without."], "structure": {"cell": {"a": 10.748, "b": 3.813, "c": 10.882, "beta": 109.63}, "sites": [["Bi", "2e", 0.0355, 0.25, 0.1917], ["Sc", "2e", 0.1607, 0.25, 0.5858], ["Sc", "2e", 0.4416, 0.25, 0.337], ["Sc", "2e", 0.6693, 0.25, 0.9953], ["S", "2e", 0.1223, 0.25, 0.97], ["S", "2e", 0.3911, 0.25, 0.5576], ["S", "2e", 0.4801, 0.25, 0.1144], ["S", "2e", 0.7215, 0.25, 0.7715], ["S", "2e", 0.7976, 0.25, 0.247], ["S", "2e", 0.9197, 0.25, 0.5837]], "relaxed_in": "r²SCAN", "starting_structure": "a calculated one from the Alexandria database"}, "values": {"r²SCAN_gap_without_the_coupling_eV": 1.84, "r²SCAN_gap_with_the_coupling_eV": 1.56, "valence_top_at": "near k = (0.33, 0, −0.08)", "conduction_bottom_at": "zone-boundary point k = (0, 0, 0.5)", "valence_spin_splitting_meV": 0, "valence_spin_splitting_coefficient_α_eV_Å": 0, "conduction_spin_splitting_meV": 0, "conduction_spin_splitting_coefficient_α_eV_Å": 0}, "ground_state": {"method": "r²SCAN", "program": "dft", "energy_above_hull_meV_per_atom": 47, "magnetic_order": "none"}, "notes_on_the_results": {"notes": ["Without the coupling, neither edge is a threefold level that lies clear of the other bands, so no split-off energy is given."]}, "run_times": {"this_property": ["r²SCAN+SOC single point with band energies (20 atoms, 24 k-points, with a search for the band edges over many further k-points): 24 s on 16 vCPUs (AMD EPYC)."]}}